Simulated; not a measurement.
{"formula": "Be(NH3)2F2", "space_group": "P2_1/c", "property": "effective masses", "method": {"name": "r²SCAN+rVV10 without spin–orbit coupling or phonons, as the bare bands' conductivity masses, averaged over each edge's carriers at 300 K", "program": "The DFT code and BoltzTraP2 26.3.1"}, "notes": ["A carrier's mass is the harmonic mean over directions.", "The distance to the next band is the least at one k-point, among the states within 0.1 eV of the edge.", "The remaining notes are on the crystal's structure and ground state.", "In a crystal of molecules, the gap in r²SCAN+rVV10 was typically 35 to 45% narrower than by G₀W₀ in our tests."], "caution": "Some of these results are doubtful; see the notes after them.", "values": {"electron_mass_mₑ": 0.57, "electron_masses_by_direction_mₑ": {"along b": 0.56, "across that direction": 0.57}, "electron_density_of_states_mass_mₑ": 0.56, "effective_density_of_conduction_states_at_300_K_per_cm3": 1.1e+19, "conduction_bottom_at": "Γ", "distance_to_the_next_conduction_band_eV": 1.2, "hole_mass_mₑ": 4.2, "hole_masses_by_direction_mₑ": {"along b": 1.7, "at 2° from the normal to the bc plane": 9.1, "at 2° from c": 39}, "hole_density_of_states_mass_mₑ": 6.7, "effective_density_of_valence_states_at_300_K_per_cm3": 4.4e+20, "valence_top_at": "Γ", "distance_to_the_next_valence_band_eV": 0.0}, "structure": {"cell": {"a": 4.783, "b": 6.612, "c": 10.287, "beta": 91.56}, "sites": [["Be", "4e", 0.145, 0.1357, 0.1822], ["N", "4e", 0.2756, 0.148, 0.6075], ["N", "4e", 0.3008, 0.5805, 0.6214], ["H", "4e", 0.1553, 0.0296, 0.6363], ["H", "4e", 0.2417, 0.7012, 0.6757], ["H", "4e", 0.2504, 0.6128, 0.5263], ["H", "4e", 0.2574, 0.1525, 0.5081], ["H", "4e", 0.4784, 0.1132, 0.6304], ["H", "4e", 0.5134, 0.5718, 0.6304], ["F", "4e", 0.1715, 0.6335, 0.3469], ["F", "4e", 0.2006, 0.1389, 0.3296]], "relaxed_in": "r²SCAN+rVV10", "starting_structure": "a calculated one from the Materials Project"}, "ground_state": {"method": "r²SCAN+rVV10", "program": "dft", "energy_above_hull_meV_per_atom": 0, "magnetic_order": "none"}, "notes_on_the_results": {"on_the_method": {"known_error": "We have no test on crystals of molecules or on bands as narrow as its holes', whose masses depend strongly on the functional, and whose real carriers often hop as small polarons."}}, "run_times": {"this_property": ["r²SCAN+rVV10 single point with band energies, 5 runs (44 atoms, 30 k-points): from 9 s (bands at 55 k-points) to 18 s (bands at 320 k-points) on 16 vCPUs (AMD EPYC), summing to 76 s.", "BoltzTraP2, band interpolation and Boltzmann transport (44 atoms, 5 bands, 544 irreducible k-points): 5 s on 4 vCPUs (AMD EPYC).", "Together these used 21 vCPU-minutes."]}}